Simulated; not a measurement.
{"formula": "TiTaW14", "space_group": "Cmmm", "property": "plasma frequency and Fermi velocity", "method": {"name": "r²SCAN", "program": "The DFT code and BoltzTraP2 26.3.1", "known_error": "In our tests on 28 metals, its plasma frequencies missed the measured ones by 13% in the median and were mostly too high, most of all in the magnets Fe and FeSn, at 1.7 and 2.6 times the measured."}, "notes": ["BoltzTraP2 interpolated the bands from 7056 irreducible k-points. The sums over the Fermi surface are at 300 K, without spin–orbit coupling. The plasma frequency is Drude's, unscreened. All electrons are taken to have one mean free path λ, which isn't calculated. Correlations that make electrons heavier are left out."], "values": {"plasma_frequency_eV": 5.86, "rms_fermi_velocity_1e5_m_per_s": 7.69, "resistivity_times_mean_free_path_1e-16_ohm_m2": 12.1, "lowest_plasma_frequency_eV": 5.7, "highest_plasma_frequency_eV": 5.95, "resistivity_times_mean_free_path_along_best_axis_1e-16_ohm_m2": 11.7, "resistivity_times_mean_free_path_along_worst_axis_1e-16_ohm_m2": 12.5}, "structure": {"cell": {"a": 6.344, "b": 8.981, "c": 8.973}, "sites": [["Ti", "2a", 0, 0, 0], ["Ta", "2b", 0.5, 0, 0], ["W", "2c", 0.5, 0, 0.5], ["W", "2d", 0, 0, 0.5], ["W", "4e", 0.25, 0.25, 0], ["W", "4f", 0.25, 0.25, 0.5], ["W", "8n", 0, 0.2493, 0.2498], ["W", "8o", 0.2493, 0, 0.2538]], "relaxed_in": "r²SCAN", "starting_structure": "a calculated one from the Alexandria database"}, "ground_state": {"method": "r²SCAN", "program": "dft", "energy_above_hull_meV_per_atom": 10, "magnetic_order": "none"}, "notes_on_the_results": {"notes": ["The plasma frequency is 5.95 eV along a, 5.93 along c and 5.70 along b, with a root mean square of 5.86. On their own k-mesh, these sums have 0.35 states per eV and atom at the Fermi level.", "The resistivity times λ is 11.7 × 10⁻¹⁶ Ω m² along a, 12.3 along c and 12.5 along b, with a harmonic mean of 12.1."]}, "run_times": {"this_property": ["r²SCAN single point with band energies, 22 runs (16 atoms, 180 k-points): from 14 s (bands at 64 k-points) to 77 s (bands at 832 k-points) on 16 vCPUs, summing to 18 min.", "BoltzTraP2, band interpolation and Boltzmann transport, 5 runs (16 atoms, 15 bands): from 6 s (64 irreducible k-points) to 58 s (2,496 irreducible k-points) on 4 vCPUs (AMD EPYC), summing to 1.9 min.", "BoltzTraP2, band interpolation and Boltzmann transport (16 atoms, 15 bands, 7,056 irreducible k-points): 5.2 min on 32 vCPUs (AMD EPYC).", "Together these used 7.7 vCPU-hours."]}}